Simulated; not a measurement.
{"formula": "MgCd3O4", "space_group": "Pmmm", "property": "self-trapping of a carrier as a small polaron", "of": {"carrier": "electron"}, "method": {"name": "r²SCAN supercell at one k-point, searched from several distortions in PBEsol, with the carrier's self-interaction avoided by taking its energy from an orbital of the distorted, neutral cell and its forces from a run with a twentieth of it", "program": "VASP 6.6.1, with our DFT code for the permittivities", "known_error": "In 34 cases in oxides and halides, of which only three were free holes, it agreed with measurement on whether a carrier traps itself."}, "notes": ["A starting distortion around a single atom was calculated for Cd, and for no other element.", "Only a few of the crystal's bonds and sites were distorted, so a trap elsewhere isn't ruled out.", "The remaining notes are on the crystal's structure and ground state.", "The gap of an oxide of Zn, Cd, In or tetravalent Sn in r²SCAN is often half the real one."], "caution": "Some of these results are doubtful; see the notes after them.", "values": {"trapping_energy_eV": 0.0}, "structure": {"cell": {"a": 3.233, "b": 4.614, "c": 6.56}, "sites": [["Mg", "1a", 0, 0, 0], ["Cd", "1c", 0, 0, 0.5], ["Cd", "2t", 0.5, 0.5, 0.2448], ["O", "1e", 0, 0.5, 0], ["O", "1g", 0, 0.5, 0.5], ["O", "2s", 0.5, 0, 0.2247]], "relaxed_in": "r²SCAN", "starting_structure": "a calculated one from the Open Quantum Materials Database"}, "ground_state": {"method": "r²SCAN", "program": "our DFT code", "energy_above_hull_meV_per_atom": 66, "magnetic_order": "none"}, "notes_on_the_results": {"notes": ["The supercell has 80 atoms, and its images lie 10.3 Å apart. In that cell, at one mean-value k-point, away from Γ, VASP relaxed three starting distortions with PBEsol, in which none bound the electron, and then the likeliest of them with r²SCAN. In r²SCAN, at that k-point, the undistorted cell's lowest empty orbital is 57% on O and 40% on Cd, counting only what lies within spheres about the atoms, which would miss much of it if it is s-like.", "No self-trapped electron was found. From the likeliest starting structure it spread too far to count as localised in both functionals, even when the forces that it exerts on the atoms were artificially increased. So the trapping energy is given as 0. A large polaron, wider than the cell, isn't ruled out.", "Another form of this crystal is 5 meV per atom lower, so this one may be unstable to a distortion that this supercell can't hold."]}, "run_times": {"this_property": ["Our DFT code, r²SCAN single point (8 atoms, 96 k-points): 7 s on 4 vCPUs (Intel Xeon).", "Our DFT code, r²SCAN DFPT Γ-point phonons, permittivity and Born charges with their ground state (8 atoms, 360 k-points, further k-points of its own for the field's response): 77 s on 16 vCPUs (Intel Xeon).", "Our DFT code, r²SCAN DFPT Γ-point phonons with their ground state (8 atoms, 1,540 k-points): 74 s on 16 vCPUs (Intel Xeon)."]}}